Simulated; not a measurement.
{"what": "The passage of one Ta atom through monolayer 1H-MoS₂ with one Mo vacancy.", "series": ["Metals through monolayer 1H-MoS₂ with one Mo vacancy (the metal changes)", "Ta through openings in monolayer 1H-MoS₂ (the opening changes)", "Ta through sheets with one metal vacancy (the sheet changes)"], "method": "Plane-wave PAW DFT in our DFT code, with a smooth cutoff about 450 eV, Gaussian smearing of 0.01 eV, a dipole correction and a search for lower electronic states at each minimum and top. Structures, and every value that names no other method, are from r²SCAN+rVV10 on Γ alone, at its own lattice constant. The values of HSE06+rVV10, rev-vdW-DF2, RPBE are single points at those structures, and not their own minima or saddles. HSE06's rVV10 has our DFT code's own fitted damping. RPBE has no dispersion. Each value under energies includes the change that r²SCAN+rVV10 gave on a Γ-centred 3×3 k-mesh. The periodic cell is neutral, with one guest, and the sheet free-standing, with no substrate, metal film or field. Energies are static, with no zero-point or thermal terms, and with collinear spin and no spin–orbit coupling.", "search": "The learned potential PET-MAD-S 1.6 proposed the structures: it dropped the atom on up to ten spots of each face (or of one, where they're alike) and put it at 16 random places in the sheet, all within 2.4 Å of the defect's middle. The minima and tops given here were then relaxed in r²SCAN+rVV10, with every atom free and the cell fixed, the tops by a climbing elastic band. The atom was also dropped into the widest channel in r²SCAN+rVV10 itself. The path is the lowest over all those hops, which may be joined through copies by symmetry. Hops that looked far lower than the highest weren't climbed. No path was tried on which the atom stays behind in place of one of the sheet's, so a lower route may exist.", "lab_check": "The barriers are unchecked, as we found no measured one for a metal's passage through a known opening. Against related measurements, mostly on supported sheets or bulk crystals, r²SCAN+rVV10 missed two of our marks. Taking a top under the free atom's energy plus 0.3 eV as passable, it gave 4 of 5 reported outcomes (3 of them inferred with DFT's help), but not the only one that was blocked, Au at bilayer silica. For K on graphene it gave a binding 46% (0.46 eV) stronger, and a height just over 7% lower, than those on graphite, against marks of 25% and 7%. It met our marks on 6 bond lengths in graphene's holes (1.2% off on average; 4 are EXAFS fits of N-doped carbon powders) and on adatoms' sites and magnetism (5 of 6 right, but not Co's site).", "known_errors": "The search can miss a lower path or minimum. A second one, with other random starts and twice the effort, moved 5 of 58 random cases' barriers by over 0.1 eV: one down by 0.4 eV (53%), and four up by 8 to 14%. Another learned potential led DFT to a barrier over 0.1 eV lower in 2 of 27 (by 4 to 5%), and to such a deeper minimum in 1 of 28 (by 7% of its binding). Cells about twice as large moved 10 barriers by 0.05 eV on average (1.5% of their mean, but 45% of the smallest), and their binding energies by up to 7%, though the cases that depend most on the k-mesh weren't among them. In 4 cases VASP, on the same structures, differed by up to 0.02 eV in the barrier (at most 8%) and up to 0.13 eV in the binding energy (29% of that one).", "definitions": "A minimum counts if the guest has pulled none of the sheet's atoms from its place and lies within 3.2 Å of the defect's axis, or else only where no other was found. A landing is the lowest such one that an atom dropped from that side relaxed into, which can lie within the sheet, or at which the proposed paths stopped at over 2.1 Å from the middle on that side, if the way from there has the same top. A barrier is the path's top over that landing, so it leaves out the energy to get away again afterwards. The binding energy is the free atom's and the empty sheet's, less that of the deepest minimum that counts, which needn't lie on the path. A height is over the sheet's middle plane, as that lies about the atom. The solid metal is bcc Ta.", "empty_sheet": {"cell": "Mo26S54", "unstrained_lattice_constant_A": 3.172, "faces_are_alike": true, "widest_straight_channel_radius_to_the_nuclei_A": 1.92, "cell_moment_muB": {"r²SCAN+rVV10": 0.0, "HSE06+rVV10": 0.0, "rev-vdW-DF2": 0.0, "RPBE": 0.0}, "highest_filled_and_lowest_empty_level_from_the_upper_vacuum_eV": {"r²SCAN+rVV10": [-5.96, -5.46], "HSE06+rVV10": [-6.27, -5.38]}, "about": "This is the lowest form that was found from starts near the plain cut. One whose atoms have hopped to other sites could be lower.", "largest_move_as_the_opening_relaxed_A": 0.09}, "free_atom_moment_muB": {"r²SCAN+rVV10": 3.0, "HSE06+rVV10": 3.0, "rev-vdW-DF2": 3.0, "RPBE": 3.0}, "outcome": "From above the atom relaxes as far as it does from below, so no barrier was found on the way in. What holds it back is the depth of its minimum. In r²SCAN+rVV10 the opening holds the atom 13.1 eV more tightly than the perfect sheet does, so getting away costs more than passing.", "energies": {"barrier_from_above_eV": {"r²SCAN+rVV10": 0.0}, "binding_energy_eV": {"r²SCAN+rVV10": 16.2, "HSE06+rVV10": 17.04, "rev-vdW-DF2": 15.63, "RPBE": 14.6}, "deepest_minimum_over_the_solid_metal_eV": {"r²SCAN+rVV10": -7.9}, "deepest_minimum_over_an_adatom_on_the_perfect_sheet_eV": {"r²SCAN+rVV10": -13.08, "HSE06+rVV10": -14.12, "rev-vdW-DF2": -12.46, "RPBE": -12.29}}, "agreement": {"binding_energy": "The 4 functionals span 2.44 eV (15% of r²SCAN+rVV10's value), and agree on the sign."}, "landing_from_above": {"height_A": 0.0, "nearest_neighbours_A": {"S": [2.42, 2.42, 2.45, 2.45, 2.45, 2.45], "Mo": [3.17, 3.17, 3.19, 3.19, 3.24, 3.24]}, "guest_hirshfeld_moment_muB": 0.1, "guest_bader_charge_e": 1.88, "largest_move_of_a_sheet_atom_A": 0.07, "cell_moment_muB": {"r²SCAN+rVV10": 1.0, "HSE06+rVV10": 1.0, "rev-vdW-DF2": 1.0, "RPBE": 1.0}, "highest_filled_and_lowest_empty_level_from_the_upper_vacuum_eV": {"r²SCAN+rVV10": [-6.11, -5.95], "HSE06+rVV10": [-6.4, -5.92]}}, "structures": {"about": "Cartesian positions in Å, from r²SCAN+rVV10, of the guest and of 24 of the sheet's atoms about its way.", "cell": [[14.276, 8.242, 0.0], [-14.276, 8.242, 0.0], [0.0, 0.0, 17.0]], "empty": ["Mo 3.17 -0.05 0.00", "S -3.13 1.81 1.54", "S -3.13 1.81 -1.54", "S 1.66 -0.96 1.57", "S 1.66 -0.96 -1.57", "Mo -1.54 2.77 0.00", "S 0.00 1.92 1.57", "S 0.00 1.92 -1.57", "S -1.59 4.62 1.55", "S -1.59 4.62 -1.55", "Mo 1.54 2.77 0.00", "S 3.13 1.81 1.55", "S 3.13 1.81 -1.55", "S 1.59 4.61 1.55", "S 1.59 4.61 -1.55", "Mo -1.63 -2.72 0.00", "S 0.00 -3.61 1.55", "S 0.00 -3.61 -1.55", "Mo 1.63 -2.72 0.00", "S -4.79 -0.93 1.55", "S -4.79 -0.93 -1.55", "Mo -3.17 -0.05 0.00", "S -1.66 -0.96 1.57", "S -1.66 -0.96 -1.57"], "landing_from_above": ["Ta 0.00 0.03 0.00", "Mo 3.19 0.00 0.00", "S -3.18 1.84 1.56", "S -3.18 1.84 -1.55", "S 1.62 -0.94 1.56", "S 1.62 -0.94 -1.56", "Mo -1.60 2.77 0.00", "S 0.00 1.88 1.57", "S 0.00 1.88 -1.57", "S -1.59 4.59 1.56", "S -1.59 4.59 -1.56", "Mo 1.60 2.77 0.00", "S 3.18 1.84 1.55", "S 3.18 1.84 -1.55", "S 1.59 4.59 1.56", "S 1.59 4.59 -1.56", "Mo -1.62 -2.78 0.00", "S 0.00 -3.66 1.55", "S 0.00 -3.66 -1.55", "Mo 1.62 -2.78 0.00", "S -4.78 -0.92 1.56", "S -4.78 -0.92 -1.56", "Mo -3.19 0.00 0.00", "S -1.62 -0.94 1.56", "S -1.62 -0.94 -1.56"]}, "run_times": ["relaxation with r²SCAN+rVV10 in our DFT code (3 atoms): 6 s on 8 vCPUs (AMD EPYC).", "starting structures, relaxed by the learned potential PET-MAD-S 1.6 (80 atoms): 63 s on 4 vCPUs (AMD EPYC).", "r²SCAN+rVV10 relaxations in our DFT code, with searches for lower electronic states, 25 runs (80 to 81 atoms): 99 to 1,062 s each on 16 vCPUs (AMD EPYC).", "a search for resting places and paths, by the learned potential PET-MAD-S 1.6 (81 atoms): 117 s on 8 vCPUs (Intel Xeon).", "single points in our DFT code, with searches for lower electronic states, by r²SCAN+rVV10, rev-vdW-DF2, RPBE, 3 runs (1 to 81 atoms): 84 to 571 s each on 16 vCPUs (AMD EPYC).", "HSE06+rVV10 single point in our DFT code, started from r²SCAN+rVV10's, with searches for lower electronic states, 3 runs (1 to 81 atoms): 16 to 50 s each on one H200.", "r²SCAN+rVV10 relaxation of the solid metal in our DFT code (1 atoms): 20 s on 8 vCPUs (AMD EPYC)."]}